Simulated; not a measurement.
{"formula": "Rb(O2)3", "space_group": "C2/c", "property": "refractive index and optical absorption", "method": {"name": "r²SCAN by independent particles, moved to HSE06's gap, without excitons, local fields, phonons or spin–orbit coupling", "program": "dft", "known_error": "We have no test on magnets, and in our tests on 54 other crystals with direct gaps over 1.2 eV, it missed the refractive index measured below the gap by 3% on average."}, "notes": ["The onsets share the error of HSE06's gap. We have no test on such magnets, and in our tests on 44 magnetic insulators of 3d metals HSE06 missed the measured gap by 0.7 eV on average.", "The remaining notes are on the crystal's structure and ground state.", "Where the moments lie on non-metals, the gap in r²SCAN can be far narrower than a hybrid functional's.", "r²SCAN can choose the wrong magnetic order, or give one to a crystal that really has none."], "caution": "Some of these results are doubtful; see the notes after them.", "values": {"refractive_index_at_long_wavelengths": 3.29, "electronic_permittivity": 12.7, "refractive_index_at_589_nm": 1.2, "refractive_index_at_589_nm_by_polarisation": {"perpendicular to the bc plane": 0.45, "along c": 1.38, "along b": 1.76}, "birefringence_at_long_wavelengths": 3.101, "birefringence_at_589_nm": 1.304, "abbe_number": null, "onset_of_direct_absorption_at_1_per_μm_eV": 0.49, "onset_above_band_gap_eV": 0.0, "onset_of_direct_absorption_at_10_per_μm_eV": 0.59, "direct_absorption_at_589_nm_per_μm": 6.3, "efficiency_of_an_ideal_solar_cell_0.5_μm_thick_by_direct_absorption_percent": 14.3}, "structure": {"cell": {"a": 8.315, "b": 5.615, "c": 9.908, "beta": 67.71}, "sites": [["Rb", "4e", 0, 0.0824, 0.25], ["O", "8f", 0.1161, 0.2945, 0.9293], ["O", "8f", 0.2374, 0.1823, 0.4551], ["O", "8f", 0.4079, -0.0587, 0.6548]], "relaxed_in": "r²SCAN", "starting_structure": "a calculated one, made by putting other elements into a structure from the Materials Project or the Crystallography Open Database and relaxing it with the learned potential PET-OMat"}, "ground_state": {"method": "r²SCAN", "program": "dft", "energy_above_hull_meV_per_atom": 0, "magnetic_order": "antiferromagnetic"}, "notes_on_the_results": {"notes": ["Every transition is moved up by 0.32 eV, which makes the least direct gap 0.49 eV, as in HSE06. That is also its band gap.", "The transition across r²SCAN's least direct gap is weak: its Kane energy 2|p|²/m is 0.12 eV, as a mean over polarisations. That is summed over the 2 transitions within about 0.03 eV of the lowest. No transition at that point up to 3.0 eV higher has a mean Kane energy of 1 eV. But absorption is strong just above that gap, so the transition across the least direct gap doesn't describe the edge.", "Some polarisation reaches 1 per μm at 0.49 eV, and at 0.58 eV all of them do, a spread of 0.09 eV. The first polarisation lies nearly perpendicular to the bc plane and the last at 4° from c, 90° apart.", "Up to 7 eV, the mean ε₂, smoothed by 0.1 eV, has peaks of 25 at 0.7 eV and 1.7 at 3.4 eV.", "Light of 589 nm lies above the direct gap, so the index there is the real part of a complex one, which we haven't tested and which can change fast with the wavelength. The mean index rises by 0.5188 from 656 to 486 nm, for an Abbe number of 0.4, which doesn't count, since the crystal absorbs at or near those wavelengths.", "The mean indices, the absorption, its onsets and the efficiency are from n and k averaged over the three principal polarisations, whose permittivities are the eigenvalues of the complex tensor. The electronic permittivity is the mean of those eigenvalues in the static limit, and so needn't be the mean index squared. At 589 nm the three polarisations have indices of 0.45, 1.38 and 1.76, and coefficients 4πk/λ of 17, 1.9 and 0.39 per μm. The onsets that are given for single polarisations are for linear ones, which needn't be these. Where the polarisations differ much, a real film or powder can be far from their mean, depending on its grains' size and orientation. Strong transitions at lower photon energies push at least one polarisation's ε₁ near or below zero there. Local fields and those transitions' lifetimes would move and weaken that resonance, so the values at this wavelength are only rough.", "Sunlight (AM1.5G) offers 66.8 mA/cm² above the band gap of 0.49 eV, of which a film 500 nm thick on a mirror, with no reflection at its front, absorbs 66.7. With only the radiative loss of a perfect absorber with that gap, a film's efficiency would be 14.3%. That is as uncertain as the absorption near the edge.", "At photon energies where a polarisation has a negative ε₁ and an ε₂ under 0.05, it reflects light and hardly absorbs it, so its k counts as zero in the absorption, the onsets and the efficiency. Part of the solar current comes from photon energies at which a polarisation has a negative ε₁, and a flat face would reflect over 90% of its light. Leaving those k out would lower the efficiency from 14.3 to 12.8%.", "The shift exceeds the gap that it corrects, so the strength of the absorption near the edge is uncertain. Where that absorption is strong, the index is uncertain too, even at long wavelengths. In a magnet one shift for all transitions is crude, and those within an ion's own shell, which colour many such crystals, are missing. Local fields, which are strong in a molecule or a molecular ion, would lower the index most along its bonds, and can halve the birefringence.", "The remaining notes are on the crystal's structure and ground state.", "The crystal's relaxation moved far from the starting structure."]}, "run_times": {"this_property": ["HSE06 single point with band energies, 2 runs (28 atoms, 16 k-points, spin-polarised): 69 s (bands at 1 k-point) and 1.9 min (bands at 5 k-points) on 16 vCPUs (Intel Xeon).", "r²SCAN single point with independent-particle optics (28 atoms, 100 k-points, 50-point k-mesh for the optics, 179 bands, k·p interpolation between the k-points, spin-polarised): 59 s on 16 vCPUs (Intel Xeon).", "r²SCAN single point with independent-particle optics (28 atoms, 100 k-points, 1 k-point for the optics, 33 empty bands, spin-polarised): 45 s on 16 vCPUs (Intel Xeon).", "Together these used 77 vCPU-minutes."]}}